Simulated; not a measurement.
{"material": "amorphous Ta₆₀Nb₃₀Y₁₀ oxide", "nominal_atomic_percent": {"Nb": 8.82, "O": 70.59, "Ta": 17.65, "Y": 2.94}, "how_its_cells_were_made": "The learned potential PET-MAD-S 1.6 cooled 6 melts of about 102 atoms (starting temperature 4300 to 4500 K) at 96 to 99 K/ps, with its pressure corrected to DFT's, to 45% of their starting temperature, and then to 300 K in a few ps. VASP, in r²SCAN+rVV10 without spin, then relaxed each glass's atoms and volume at 0 K. Springs kept the hot anions from pairing. So fast a quench leaves more disorder than a real glass has, and the composition may really crystallise or unmix.", "cell": "Number 1 of 6. One cell's values scatter about the glass's.", "atoms_in_the_cell": {"Nb": 9, "O": 72, "Ta": 18, "Y": 3}, "structure": {"method": "A learned potential's quench, last relaxed in r²SCAN+rVV10 by our DFT code.", "cubic_cell_side_angstrom": 11.423, "positions_angstrom": {"Nb": [[0.26, 10.29, 11.38], [3.95, 9.58, 3.48], [2.79, 1.76, 9.12], [9.0, 6.96, 2.28], [11.09, 9.78, 7.63], [7.83, 3.4, 1.97], [2.88, 9.43, 9.19], [3.16, 5.5, 9.53], [0.6, 5.69, 0.35]], "O": [[3.67, 7.85, 10.12], [3.17, 7.98, 2.85], [0.81, 2.62, 6.28], [1.88, 9.17, 10.96], [8.05, 10.27, 1.9], [4.45, 1.38, 2.35], [0.69, 3.83, 11.33], [3.22, 11.24, 9.76], [9.0, 9.35, 7.2], [9.31, 9.95, 4.27], [3.42, 6.03, 7.64], [4.35, 9.31, 5.31], [3.31, 4.94, 0.14], [7.61, 7.8, 3.41], [9.01, 3.87, 0.52], [1.49, 6.14, 10.05], [6.24, 2.2, 6.2], [0.6, 9.43, 2.77], [7.09, 9.32, 5.36], [6.26, 7.45, 7.84], [2.86, 3.8, 9.02], [6.51, 10.3, 7.67], [7.53, 1.13, 8.5], [1.32, 4.91, 2.02], [7.6, 0.72, 4.36], [11.07, 8.66, 6.09], [7.37, 4.51, 5.12], [8.12, 5.38, 2.79], [6.33, 2.95, 3.42], [6.32, 4.32, 0.94], [8.78, 11.34, 10.41], [5.16, 5.65, 9.9], [10.55, 8.28, 8.89], [9.82, 11.37, 7.96], [5.97, 4.53, 7.43], [8.28, 6.22, 9.41], [10.73, 6.37, 1.72], [4.19, 9.21, 7.87], [5.7, 10.26, 3.19], [2.93, 1.11, 7.37], [2.7, 10.87, 3.48], [1.65, 7.19, 1.07], [1.4, 1.95, 2.2], [4.08, 4.19, 5.09], [8.06, 9.06, 9.72], [9.01, 2.53, 6.38], [3.0, 2.19, 11.23], [2.28, 6.48, 4.93], [0.63, 11.3, 6.86], [4.02, 9.69, 1.28], [5.44, 5.75, 3.17], [0.11, 10.74, 9.67], [1.8, 11.17, 0.93], [8.88, 2.91, 3.4], [10.16, 7.43, 3.93], [0.51, 0.6, 4.36], [5.38, 6.9, 5.5], [3.66, 3.86, 2.37], [6.02, 11.15, 11.25], [10.51, 8.77, 0.08], [10.78, 11.37, 1.32], [10.14, 3.52, 9.12], [7.57, 1.71, 1.17], [8.39, 7.34, 0.6], [1.02, 1.81, 9.18], [10.34, 5.96, 10.63], [4.94, 2.14, 8.96], [3.28, 1.68, 4.8], [1.48, 9.07, 8.09], [8.16, 6.9, 5.78], [7.4, 3.89, 9.35], [4.83, 7.03, 0.87]], "Ta": [[8.14, 10.67, 8.58], [9.39, 7.83, 10.26], [2.05, 3.26, 1.16], [7.67, 11.4, 0.46], [3.26, 8.13, 0.64], [0.8, 11.27, 2.64], [3.74, 5.84, 5.78], [5.67, 8.89, 6.71], [9.1, 4.5, 10.16], [6.49, 5.78, 8.67], [4.83, 5.26, 1.44], [7.77, 2.6, 5.06], [9.25, 8.46, 5.42], [7.5, 10.41, 3.77], [1.71, 1.15, 5.79], [6.93, 6.19, 4.44], [4.44, 2.64, 3.67], [6.42, 2.59, 8.08]], "Y": [[0.94, 7.25, 3.26], [10.72, 1.93, 7.74], [3.96, 0.32, 0.52]]}}, "density": {"method": "The volume that VASP's r²SCAN+rVV10 gave after the learned potential's quench.", "known_error": "It was 4% from the measured density (root mean square) in 45 oxide glasses and dense films.", "g_per_cm3": 6.14}, "thermal_conductivity": {"method": "Calculated by the harmonic theory of Allen and Feldman, in r²SCAN+rVV10 without spin, by our plane-wave PAW DFT code. That relaxed the cell's atoms again at its volume, to 0.003 eV/Å, and found its force constants by perturbation theory, at 500 eV and Γ. They were interpolated to 4×4×4 wavevectors, with the long-ranged forces of the Born charges. A mode's diffusivity sums its couplings to the others by the heat flux, and we gave that sum's delta function a Gaussian's standard deviation of 1 meV, which is four spacings of the lower half of the modes. The modes have Bose–Einstein statistics, and the structure is frozen at every temperature. Anharmonicity, the long free paths of sound waves, any electrons' heat and a film's interfaces are left out.", "known_error": "It usually reads low, and it failed its check on films. For about 55 bulk oxide glasses at room temperature, it gave a median 0.8 of the measured value, and 0.65 to 1.1 for eight in ten. About a quarter of those were measured as diffusivities, which we multiplied by our own heat capacities. For 19 oxide and nitride films the median was 0.8 too, but that range was 0.5 to 1.6, and it predicted the changes between one laboratory's films no better than assuming none. In–Zn and In–Ga–Zn oxides read 0.45 to 0.75, and no oxide of Hf or Zr could be checked. Other temperatures are nearly unchecked, and the cold values can be much lower still, as Si₃N₄'s was at 100 K.", "at_300_k_w_per_m_k": 0.677, "along_x_y_and_z_at_300_k_w_per_m_k": [0.632, 0.678, 0.723], "by_temperature_w_per_m_k": {"100 K": 0.361, "150 K": 0.485, "200 K": 0.57, "250 K": 0.632, "300 K": 0.677, "400 K": 0.737, "500 K": 0.772, "600 K": 0.794}}, "dielectric_response": {"method": "Perturbation theory in r²SCAN+rVV10 by our DFT code, on a shifted 2×2×2 mesh, with the ions' part from the harmonic modes at Γ. One soft mode can dominate that part in a cell.", "known_error": "These weren't themselves checked against measurements. In 356 oxide cells both constants were a median 2% above those of a method in VASP, whose static constant erred by about 25% against measured oxides. That one was 1.6 to 1.8 times too high for five of nine films with much La or Zr, and only 0.4 to 0.6 of the four highest measured constants, those of Nb₂O₅, SrTa₂O₆, LaLuO₃ and a bismuth borate.", "electronic_dielectric_constant": 4.17, "static_dielectric_constant": 18.9, "mean_born_charges_e": {"Nb": 6.09, "O": -2.44, "Ta": 5.98, "Y": 4.32}}, "run_times": ["r²SCAN+rVV10 relaxation, perturbation theory with a field and Allen–Feldman sums in our DFT code (102 atoms): 810 s on 16 vCPUs (AMD EPYC)."]}